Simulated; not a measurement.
{"formula": "In2AsP", "space_group": "R3m", "property": "orbital make-up of the electronic states", "method": {"name": "r²SCAN+rVV10, with Löwdin's projections of the states", "program": "our DFT code", "known_error": "In our tests on 61 crystals, our DFT code and VASP agreed within 0.05 eV on a centre and 1 point on a share nine times in ten, but another choice of orbitals often changes a share by 10 to 60% of itself, and typically moves a centre by 0.1 eV, or by 0.3 for an early metal's d and 0.7 for a metal's p."}, "notes": ["Our DFT code projects the states on free atoms' orbitals, made orthogonal by Löwdin's method, and our own script averages over energy, so counts and shares are approximate.", "A shell's centre is the mean energy of the middle 80% of its filled states, over all its element's atoms, and its marks are the means around their 10% and 90% points. Its count includes its share of the bonds, so a formally empty shell has one too.", "Energies are from the valence-band top, and states are counted down to −17 eV. A shell may have gaps between its marks, so its centre is a mean and needn't be a level. Weight in a distant band can pull a mark far out, and the centre too.", "The shares of the highest filled and the lowest empty state are means over any states that are degenerate with them. Those within 0.3 eV can differ, since a flatter band nearby can outweigh that state.", "The rest of the states lies in shells that aren't named, such as most elements' outer s, or in no orbital, as between the atoms.", "These states are calculated without spin–orbit coupling, which would split In 5p."], "caution": "Some of these results are doubtful; see the notes after them.", "values": {"filled_shells": {"In 5s": {"electrons_per_atom": 1.0, "centre_eV": -6.02, "lower_mark_eV": -11.0, "upper_mark_eV": -3.2}, "In 5p": {"electrons_per_atom": 1.7, "centre_eV": null, "lower_mark_eV": null, "upper_mark_eV": -1.3}, "As 4s": {"electrons_per_atom": 1.5, "centre_eV": -10.58, "lower_mark_eV": -12.5, "upper_mark_eV": -7.0}, "As 4p": {"electrons_per_atom": 3.8, "centre_eV": -2.5, "lower_mark_eV": -5.5, "upper_mark_eV": -0.8}, "P 3p": {"electrons_per_atom": 3.8, "centre_eV": -2.77, "lower_mark_eV": -5.6, "upper_mark_eV": -1.1}}, "shares_within_0.3_eV_of_the_valence_band_top_percent": {"As 4p": 57, "P 3p": 29, "In 5p": 11, "the rest": 2}, "shares_within_0.3_eV_of_the_conduction_band_bottom_percent": {"In 5s": 52, "As 4s": 12, "P 3p": 7, "As 4p": 6, "In 5p": 3, "the rest": 22}, "shares_of_the_highest_filled_state_percent": {"As 4p": 64, "P 3p": 25, "In 5p": 8, "the rest": 3}, "shares_of_the_lowest_empty_state_percent": {"In 5s": 61, "As 4s": 15, "the rest": 24}}, "structure": {"cell": {"a": 4.23, "c": 20.728}, "sites": [["In", "3a", 0, 0, 0], ["In", "3a", 0, 0, 0.4955], ["As", "3a", 0, 0, 0.6224], ["P", "3a", 0, 0, 0.1231]], "relaxed_in": "r²SCAN+rVV10", "starting_structure": "a calculated one from the Alexandria database"}, "ground_state": {"method": "r²SCAN+rVV10", "program": "our DFT code", "energy_above_hull_meV_per_atom": 6, "magnetic_order": "none"}, "notes_on_the_results": {"notes": ["Part of In 5p lies far down, among the s bands, which pull its lower mark down to −10.7 eV, and can pull its centre too, which comes out at −4.26 eV, so neither is given as a value.", "At the conduction-band bottom the band is so light that few k-points lie near it, so the shares within 0.3 eV of it may be off by 10 points.", "The remaining notes are on the crystal's structure and ground state.", "At its size, the gap in r²SCAN+rVV10 is typically 20 to 40% too narrow, by our tests, and can be under half the real one."]}, "run_times": {"this_property": ["Our DFT code, r²SCAN+rVV10 single point with density of states (4 atoms, 8×8×8 k-mesh, 15×15×15 k-mesh for the density of states): 16 s on 16 vCPUs (Intel Xeon)."]}}